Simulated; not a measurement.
{"formula": "Tm", "space_group": "P6_3/mmc", "property": "sound speeds, the Debye temperature, and rough estimates of the thermal conductivity", "method": {"name": "Christoffel's equation for sound, starting from the crystal as relaxed in r²SCAN", "program": "dft", "run_in": "r²SCAN", "by_quantity": ["Debye temperature, longitudinal speed of sound, transverse speed of sound: r²SCAN, from the elastic constants"], "in_general": "The elastic constants, from strained cells in the ground state's own method, give the speeds and the Debye temperature. Cahill's model gives the conductivity of a glass, and Slack's formula a rough one for the crystal, with no scattering calculated and the anharmonicity guessed from Poisson's ratio. In our test on 51 measured crystals, with r²SCAN's elastic constants, Slack's was typically off by a factor of 2.6, either way. The ground state's own program gives the stresses. Our own scripts fit the elastic constants to them, and apply the published formulas.", "caveats": ["Our PAW files hold the 4f electrons of Tm in the core, as those of a trivalent ion, so its 4f moments and levels are left out unless a method treats that shell by name."]}, "structure": {"cell": {"a": 3.526, "c": 5.663}, "sites": [["Tm", "2c", "1/3", "2/3", 0.25]], "relaxed_in": "r²SCAN", "starting_structure": "a measured one from the Crystallography Open Database"}, "values": {"longitudinal_sound_speed_of_a_polycrystal_in_km/s": 3.13, "shear_sound_speed_of_a_polycrystal_in_km/s": 1.9, "Debye_mean_of_the_sound_speeds_in_km/s": 2.1, "highest_sound_speed_in_any_direction_in_km/s": 3.19, "lowest_sound_speed_in_any_direction_in_km/s": 1.83, "acoustic_impedance_of_a_polycrystal_in_MRayl": 28.8, "Debye_temperature_from_the_elastic_constants_in_K": 200, "least_lattice_thermal_conductivity_at_300_K_by_Cahill's_model_in_W/(m_K)": 0.38, "lattice_thermal_conductivity_at_300_K_by_Slack's_formula_in_W/(m_K)": null}, "notes_on_the_results": {"notes": ["Sound, from the elastic constants by the DFT code's r²SCAN: in a polycrystal 3.13 km/s lengthwise and 1.90 in shear, from a bulk modulus of 45.8 GPa, a shear modulus of 33.2 GPa and a density of 9.20 g/cm³. Its acoustic impedance is 28.8 MRayl.", "The three waves' speeds in km/s are 3.19, 1.90 and 1.83 along a; 3.13, 1.90 and 1.90 along c. Over all directions they range from 1.83 to 3.19.", "Debye temperature: 200 K, from a mean speed of 2.10 km/s, which is over the single crystal's directions and weights the slowest waves most.", "Cahill's model gives 0.38 W/(m K) at 300 K for the conductivity that its lattice would have as a glass, which is roughly the least that it could have.", "In r²SCAN it is a metal, whose electrons carry and scatter heat, so Slack's estimate is left out."]}, "run_times": {"this_calculation": ["r²SCAN relaxation in a fixed cell for the elastic constants, 5 runs (2 atoms, 7,935 k-points, spin-polarised): from 12 s (1 step) to 3.5 min (3 steps) on 16 vCPUs, summing to 6.6 min."]}}